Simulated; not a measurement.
{"formula": "Ac2FeInO6", "space_group": "C2/m", "property": "Bader charges", "method": {"name": "r²SCAN+U (U = 2.5 eV on Fe), with Bader's analysis of the density", "program": "our DFT code", "known_error": "In our tests on over 100 crystals, our DFT code's and VASP's mean charges of an element differed by 0.01 e in the median, and by about 0.3 e at most, in perchlorates, where our DFT code's match a calculation with all the electrons."}, "notes": ["A Bader charge is not an oxidation state: in a salt it's usually smaller, and in an alloy it also counts how the atoms share the space.", "Our own script averages the atoms' charges, and gives any maximum of the density on a bond between two like atoms of a non-metal or metalloid to those atoms.", "The values leave out spin–orbit coupling.", "The remaining notes are on the crystal's structure and ground state.", "In our tests on oxides, the gap in r²SCAN with a U missed measured ones by 0.5 eV on average, and was about as often too wide as too narrow.", "r²SCAN+U can choose the wrong magnetic order, or give one to a crystal that really has none."], "structure": {"cell": {"a": 9.998, "b": 5.756, "c": 5.834, "beta": 125.22}, "sites": [["Fe", "2a", 0, 0, 0], ["In", "2d", 0, 0.5, 0.5], ["Ac", "4i", 0.2511, 0, 0.7601], ["O", "4i", 0.2422, 0, 0.3251], ["O", "8j", 0.0469, 0.2439, 0.8055]], "relaxed_in": "r²SCAN+U (U = 2.5 eV on Fe)", "starting_structure": "a calculated one from the Alexandria database"}, "values": {"mean_charges_e": {"Fe": 1.92, "In": 1.92, "Ac": 2.27, "O": -1.4}, "mean_basin_volumes_Å3": {"Fe": 7.4, "In": 10.8, "Ac": 20.8, "O": 12.9}}, "ground_state": {"method": "r²SCAN+U", "program": "our DFT code", "energy_above_hull_meV_per_atom": 31, "magnetic_order": "antiferromagnetic"}, "run_times": {"this_property": ["Our DFT code, r²SCAN+U single point with Bader charges (20 atoms, 150 k-points, spin-polarised): 64 s on 16 vCPUs (Intel Xeon)."]}}